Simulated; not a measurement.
{"formula": "C22H26Cd2N8O18", "space_group": "P-1", "property": "band gap", "method": {"name": "HSE06, without phonons or spin–orbit coupling, but for the values that name the coupling", "program": "dft", "known_error": "In our tests on 150 semiconductors to which it gave 1 to 4 eV, HSE06 missed the measured gap by 0.3 eV on average, and was up to about 1 eV too narrow in ionic ones."}, "notes": ["Coordinates of k are in the reciprocal axes of the conventional cell."], "values": {"band_gap_eV": 3.63, "gap_type": "indirect, but nearly direct", "valence_top_at": "Γ", "conduction_bottom_at": "zone-boundary point k = (0.5, 0, −0.5)", "least_direct_gap_eV": 3.65, "least_direct_gap_at": "zone-boundary point k = (0.5, 0, 0)", "band_gap_with_spin_orbit_eV": 3.63}, "structure": {"cell": {"a": 7.951, "b": 9.981, "c": 10.488, "alpha": 115.3, "beta": 96.28, "gamma": 91.24}, "sites": [["Cd", "2i", 0.0346, 0.0865, 0.2957], ["C", "2i", 0.1035, 0.7917, 0.2007], ["C", "2i", 0.1243, 0.5409, 0.1988], ["C", "2i", 0.1444, 0.297, 0.2108], ["C", "2i", 0.156, 0.6362, 0.1375], ["C", "2i", 0.1786, 0.3974, 0.1428], ["C", "2i", 0.2363, 0.5869, 0.0155], ["C", "2i", 0.2604, 0.3472, 0.022], ["C", "2i", 0.2539, 0.6954, 0.5884], ["C", "2i", 0.2845, 0.4423, 0.9593], ["C", "2i", 0.4236, 0.7874, 0.4937], ["C", "2i", 0.4689, 0.4199, 0.4499], ["O", "2i", 0.0234, 0.1791, 0.7327], ["O", "2i", 0.0661, 0.3425, 0.3167], ["O", "2i", 0.1895, 0.8876, 0.1813], ["O", "2i", 0.1799, 0.9513, 0.8849], ["O", "2i", 0.193, 0.1224, 0.5049], ["O", "2i", 0.1979, 0.1673, 0.1585], ["O", "2i", 0.3584, 0.4597, 0.7594], ["O", "2i", 0.4264, 0.2668, 0.7923], ["O", "2i", 0.5009, 0.025, 0.1722], ["N", "2i", 0.1809, 0.804, 0.5709], ["N", "2i", 0.2885, 0.8626, 0.5109], ["N", "2i", 0.3618, 0.3854, 0.8277], ["N", "2i", 0.4067, 0.681, 0.5408], ["H", "2i", 0.0578, 0.578, 0.2915], ["H", "2i", 0.1258, 0.1583, 0.5842], ["H", "2i", 0.1748, 0.0259, 0.982], ["H", "2i", 0.2006, 0.6284, 0.6341], ["H", "2i", 0.2312, 0.0265, 0.5011], ["H", "2i", 0.2597, 0.66, 0.9662], ["H", "2i", 0.2965, 0.9627, 0.8655], ["H", "2i", 0.3005, 0.2356, 0.9749], ["H", "2i", 0.3505, 0.3879, 0.4764], ["H", "2i", 0.4121, 0.0833, 0.156], ["H", "2i", 0.4491, 0.4072, 0.3406], ["H", "2i", 0.4371, 0.9445, 0.178], ["H", "2i", 0.4656, 0.1956, 0.55]], "relaxed_in": "r²SCAN+rVV10", "starting_structure": "a measured one from the Crystallography Open Database"}, "ground_state": {"method": "r²SCAN+rVV10", "program": "dft", "energy_above_hull_meV_per_atom": 262, "band_gap_eV": 2.45, "magnetic_order": "none"}, "notes_on_the_results": {"notes": ["Spin–orbit coupling doesn't change the gap in r²SCAN on this structure, and so is taken not to change HSE06's."]}, "run_times": {"this_property": ["HSE06 single point with band energies (76 atoms, 12 k-points, bands at 6 k-points): 35 s on 32 vCPUs (AMD EPYC).", "r²SCAN single point, 2 runs (76 atoms): 12 s (18 k-points) and 24 s (60 k-points) on 16 vCPUs (AMD EPYC).", "r²SCAN single point with band energies, 2 runs (76 atoms, 18 k-points): 29 s (bands at 65 k-points) and 33 s (bands at 52 k-points) on 16 vCPUs (AMD EPYC).", "r²SCAN+SOC single point with band energies (76 atoms, 18 k-points, with a search for the band edges over many further k-points): 46 s on 16 vCPUs (AMD EPYC).", "Together these used 57 vCPU-minutes.", "Of these, the runs added for a study of the band edges with spin–orbit coupling (methods run: r²SCAN, r²SCAN+SOC) used 38 vCPU-minutes.", "A calculation may also rest on runs that weren't added for it."]}}